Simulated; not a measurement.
{"formula": "Na3WO4Cl", "space_group": "P4/nmm", "property": "the gap, split-off energies, and Rashba and valley splittings of an insulator", "method": {"name": "a study of the band edges with spin–orbit coupling, starting from the crystal as relaxed in r²SCAN", "program": "dft", "settings": {"functional": "r2SCAN"}, "run_in": "r²SCAN with spin–orbit coupling", "as_run": ["The DFT code calculated the crystal again in r²SCAN with spin–orbit coupling, self-consistently and with no atom moved."], "in_general": "The DFT code finds the band edges self-consistently with spin–orbit coupling, on the ground state's structure. A Rashba or other linear coefficient is half the slope at which the spins' branches part, from where time reversal joins them. In r²SCAN, split-off energies lie typically 5% under the measurements in Carrier and Wei (arXiv:cond-mat/0403409). One giant Rashba splitting matches Sakano's photoemission (arXiv:1205.3005). The gaps are too narrow. The DFT code gives the levels and spins. Our own scripts take their differences and slopes, and take the crystal field out of a split-off energy by Hopfield's model."}, "notes": ["The DFT code calculated the crystal again in r²SCAN with spin–orbit coupling, self-consistently and with no atom moved.", "The crystal has an inversion, which with time reversal keeps every level twofold, so no band's spins are split."], "values": {"band_gap_with_spin–orbit_coupling_in_r²SCAN_in_eV": 5.28, "split-off_energy_of_the_valence_edge_in_r²SCAN_in_eV": null, "spin_splitting_at_the_valence_edge_in_r²SCAN_in_meV": 0, "linear_coefficient_of_the_valence_edge's_spin_splitting_in_r²SCAN_in_eV_Å": 0, "share_of_Rashba's_pattern_in_the_valence_edge's_spins_in_r²SCAN_in_%": 0, "share_of_the_valence_edge's_spins_on_one_axis_in_r²SCAN_in_%": null, "overall_share_of_the_valence_edge's_spins_on_one_axis_in_r²SCAN_in_%": null, "split-off_energy_of_the_conduction_edge_in_r²SCAN_in_eV": null, "spin_splitting_at_the_conduction_edge_in_r²SCAN_in_meV": 0, "linear_coefficient_of_the_conduction_edge's_spin_splitting_in_r²SCAN_in_eV_Å": 0, "share_of_Rashba's_pattern_in_the_conduction_edge's_spins_in_r²SCAN_in_%": 0, "share_of_the_conduction_edge's_spins_on_one_axis_in_r²SCAN_in_%": null, "overall_share_of_the_conduction_edge's_spins_on_one_axis_in_r²SCAN_in_%": null, "valley_splitting_of_the_valence_edge_in_r²SCAN_in_meV": 0}, "structure": {"origin_choice": 2, "cell": {"a": 7.466, "c": 5.31}, "sites": [["Na", "2c", 0.25, 0.25, 0.3536], ["Na", "4d", 0, 0, 0], ["W", "2b", 0.75, 0.25, 0.5], ["O", "8i", 0.25, 0.5593, 0.298], ["Cl", "2c", 0.25, 0.25, 0.8386]], "relaxed_in": "r²SCAN", "starting_structure": "a measured one from the Crystallography Open Database"}, "notes_on_the_results": {"notes": ["Band gap with the coupling: 5.28 eV, indirect, from Z to Γ, against 5.29 eV without it. At the conduction edge's k-point the direct gap is only 32 meV wider.", "Without the coupling, neither edge is a threefold level that lies clear of the other bands, so no split-off energy is given."]}, "run_times": {"this_calculation": ["r²SCAN+SOC single point with band energies (18 atoms, 45 k-points, with a search for the band edges over many further k-points): 10 s on 16 vCPUs (AMD EPYC)."]}}